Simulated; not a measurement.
{"formula": "Sr2NiZn2", "space_group": "C2/m", "property": "electric field gradients and quadrupole couplings", "method": {"name": "r²SCAN", "program": "our DFT code", "known_error": "In our tests on 74 crystals, 83 quadrupole couplings of various elements lay typically 10% from the measured ones, and within 25% four times in five, though small ones can be far off."}, "notes": ["The gradients are for atoms at rest. Vzz is the tensor's principal value of largest size. A coupling is the size of eQVzz/h, for the isotope's tabulated quadrupole moment Q (Stone, IAEA, INDC(NDS)-0833, 2021). A site's number counts its element's sites in the structure's order.", "The gradient at Ni is less sure than the known error says. In our repeats of gradients over 0.3 × 10²¹ V/m² that passed our other checks, our DFT code's and VASP's sizes differed by over a quarter at 17 of 48 sites of Ni and 12 of 44 of Ir, against 4% of all others."], "caution": "Some of these results are doubtful; see the notes after them.", "values": {"sites": {"Sr1": {"Vzz_1e21_V_per_m2": 2.83, "asymmetry": 0.74, "isotope": "87Sr", "quadrupole_coupling_size_MHz": 20.8, "highest_NQR_line_MHz": 3.32}, "Sr2": {"Vzz_1e21_V_per_m2": -3.94, "asymmetry": 0.03, "isotope": "87Sr", "quadrupole_coupling_size_MHz": 29.0, "highest_NQR_line_MHz": 4.84}, "Ni": {"Vzz_1e21_V_per_m2": 1.81, "asymmetry": 0.4, "isotope": "61Ni", "quadrupole_coupling_size_MHz": 7.09, "highest_NQR_line_MHz": 3.64}, "Zn1": {"Vzz_1e21_V_per_m2": 5.86, "asymmetry": 0.36, "Vzz_axis": "at 89° to its shortest bond (to Ni)", "isotope": "67Zn", "quadrupole_coupling_size_MHz": 17.3, "highest_NQR_line_MHz": 5.06}, "Zn2": {"Vzz_1e21_V_per_m2": -5.65, "asymmetry": 0.37, "Vzz_axis": "towards a neighbouring Ni", "isotope": "67Zn", "quadrupole_coupling_size_MHz": 16.7, "highest_NQR_line_MHz": 4.88}}}, "structure": {"cell": {"a": 11.568, "b": 4.209, "c": 11.557, "beta": 113.74}, "sites": [["Sr", "4i", 0.0942, 0, 0.3883], ["Sr", "4i", 0.2989, 0, 0.8651], ["Ni", "4i", 0.4298, 0, 0.1825], ["Zn", "4i", 0.0389, 0, 0.907], ["Zn", "4i", 0.3807, 0, 0.3666]], "relaxed_in": "r²SCAN", "starting_structure": "a calculated one from the Alexandria database"}, "ground_state": {"method": "r²SCAN", "program": "our DFT code", "energy_above_hull_meV_per_atom": 55, "magnetic_order": "none"}, "notes_on_the_results": {"notes": ["At Sr1, Sr2 and Ni, a coarser mesh of k-points may change the gradient by up to a quarter, or by 0.04 × 10²¹ V/m² where it is small."]}, "run_times": {"this_property": ["Our DFT code, r²SCAN single point with electric field gradients, 2 runs (10 atoms): 26 s (800 k-points) and 46 s (1,680 k-points) on 16 vCPUs (AMD EPYC)."]}}